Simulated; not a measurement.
{"title": "A matched pair for the selective deposition of Ru: Ru(tmm)(CO)₃, with BuSH as the inhibitor, on O-covered W and on SiO₂", "precursor": "Ru(tmm)(CO)₃ [tricarbonyl(trimethylenemethane)ruthenium]", "inhibitor": "BuSH [butanethiol]", "series": ["Selective deposition: Ru(tmm)(CO)₃ [tricarbonyl(trimethylenemethane)ruthenium], after BuSH [butanethiol], on two surfaces. The first is each member in turn, and the second is amorphous SiO₂ with 4.1 OH per nm²"], "method": "Plane-wave PAW DFT, on periodic slabs. Learned potentials quenched any glass and proposed the poses and paths, and r²SCAN+rVV10 refined the lowest, so it gives the structures, bond lengths and charges. The other functionals' energies are single points on those structures, with hybrids only where the slab has a gap. A lower pose or path may exist, and only a few sorts of first reaction were searched. On a layer those were up to three sorts at what is left of the surface, and one attack on the inhibitor.", "known_errors": "Such calculations failed our test of whether they predict a measured selectivity. A kinetic rule, which we fixed beforehand, turned their energies into a call of growth on one surface, on the other, or with no selectivity. It was right for 22 of 50 published cases (44%), where always saying “no selectivity” is right for 25. Of the 25 selective cases it got 6 and had 3 backwards, and it called 9 of the other 25 selective. Where all the functionals agreed it was right for 19 of 38. On 24 further cases it got 11, as does that same guess. This tests the slabs, the energies and that rule together, and says nothing of any one energy's accuracy. The simpler comparisons of rates that are given here weren't tested themselves, and neither they nor the methods' agreement should be read as a forecast of whether or where a film grows. Each surface is one small, ideal patch, which is taken to stay as it is. A rate is that of the most reactive site that was found, however scarce, so a face with few such sites can seem as reactive as one with many. Steps, grain boundaries, dirt, later reactions, the precursor's decomposition in the gas and the growth of nuclei are left out, so a ratio of first steps' rates isn't a film's selectivity. This method's transition states missed our check against measurements: r²SCAN+rVV10 put 18 of 19, mostly of small molecules on silicon and metals, lower against the gas than experiments do, and was off by 0.38 eV on average (76% of their mean size, or 3.7 decades in a rate at 250 °C), and rev-vdW-DF2 by 0.30 eV (59%). A second check judged r²SCAN+rVV10's mean errors by pass marks that we fixed beforehand. Its measurements are mostly of small molecules, and its desorptions mostly of weakly bound ones, near 200 K. The 55 free-energy barriers to desorption from metals were 22% off, mostly too high, which passes, but is no better than guessing one value for all (rev-vdW-DF2 was 30% off, mostly too low, and misses). Without Au and Ag r²SCAN+rVV10's error is 32%, which would miss. The 31 on bare oxides and graphite were 18% off, which passes (rev-vdW-DF2 was 29% off, and misses). The 20 prefactors of desorption were 1.5 decades off, mostly too high, which only just passes, but is no better than guessing one value for all. The 16 free-energy barriers to a first reaction on metals were 26% off, mostly too low, which misses (rev-vdW-DF2 was 26% off, mostly too low, and misses). The 14 free-energy barriers to a layer's decomposition on metals were 51% off, mostly too high, which misses, and is no better than guessing one value for all (rev-vdW-DF2 was 50% off, and misses). The worst was four times too high, in a perfect layer that left its fragments no free site, and 3 more layers gave no value. The 10 chances that a precursor reacts at a collision were 4.2 decades off, too high in 8, which misses, and is no better than guessing one value for all (rev-vdW-DF2 was 4.0 decades off, too high in 8, and misses). About half of those references are our estimates from the dose that saturates a face, whereas the calculation is for its best site. The 12 chances that H₂ or CH₄ reacts at a collision with a metal were 1.6 decades off, too high in 12, which passes (rev-vdW-DF2 was 1.0 decades off, too high in 10, and passes). The 43 full layers' densities were 27% off, which misses. On metals the outcome was right for 42 of 43 molecules that react on heating, and 18 of 27 that leave whole, which misses. Another 5 of its slowest cases hadn't ended. No rate was checked for a precursor of Mo, Ru or Hf, on a native oxide, or for any precursor on a layer. The SiO₂ slab isn't in its lowest form. The values here count from the slab as it was prepared, unless they say otherwise.", "definitions": "Energies are electronic ones, in eV, with no zero-point term. A binding energy, a top and a reaction energy count from the surface and the molecule apart, and are negative where they lie lower. A reaction's top is its highest saddle, or what stands in for one, and its products may lie higher still. Its barrier is that top above the whole molecule's bound state, as it's given. No barrier was searched between that state and the gas or a path's start, so the desorption barrier is taken as the binding's size. A reaction's values are those of the site where its path was followed, and its product may lie lower at another. A table of the fastest reaction's rates takes each method's own fastest at each temperature. But on a layer each reaction's way in from the gas was followed too, and gives the top where it's the harder step. A layer's loss counts from the intact layer, with any co-reactant apart. It's that of one of the better-held molecules, so a weaker one may go sooner, and the last ones later. A method that has no value for it is given r²SCAN+rVV10's in the fates. Those and the uptakes are a freshly dosed layer's, before any co-reactant. A star marks what is bound to the surface, and ·H a molecule or ligand that has taken up a hydrogen.", "rates": {"about": "Rates are by transition-state theory, from each named method's energies on r²SCAN+rVV10's structures, with a value for each temperature. The spread is the range of the methods' logarithms. rev-vdW-DF2 and optB88-vdW are close kin, so their agreement shows little. Gases are ideal, with their translation, rigid rotation, symmetry number and spin. Calculated vibrations are r²SCAN+rVV10's harmonic ones, of the whole molecule and of the surface's light atoms that it engages. A small imaginary one counts as real, and any under 50 cm⁻¹ is raised to that. Estimated vibrations come from a rule of ours, which turns a gas's rigid motions into soft vibrations and is fitted to calculated ones, so their prefactors are only typical ones. On 919 calculated states, most of them outside that fit, it misses the free energy's thermal part by 12% on average (about 13-fold in a rate at 280 °C), and by far more with bulky ligands, so it's shifted to match a like calculated state where there is one. For a bulky precursor that is bonded or reacting on an insulator's layer, that shift instead comes from fits of ours to how tightly its structure is held, made on about 4,000 calculated states. With each face left out in turn, they miss those states' thermal part by 5% on average (about threefold in a rate at 250 °C). They're less sure in the most crowded states, and at a top that is no saddle. On a conductor's layer the same fits are used, and are less sure, since they were made on insulators. They're corrected there by half of their mean miss on the clean face, for that precursor or else for others. Every site is taken to cover 0.2 nm², to match the calculated one, to ignore its neighbours and to trap each molecule that strikes it while it's empty. Desorption follows from that by detailed balance. “At once” marks a constant over kT/h, about 10¹³ s⁻¹, where this theory fails and no spread is given. A reaction's rate is how fast an unreacted site is converted for good, if that were its only reaction. A product can fall back until its by-product leaves, or until a further step uses it up, which is assumed to take a second. Only the time that a site spends unreacted is counted, so a rate can exceed that step's. A layer's group that leaves as a molecule counts as lost only once it's in the gas. An H atom that splits off an arriving molecule on a metal is assumed not to return. The rate includes the wait for a molecule, so it can't exceed the collisions, and methods that all reach that limit may still differ on the barrier. Tunnelling, other conformers and a weakly bound molecule's free gliding are left out, so the spread isn't the whole error. These are single steps on an ideal face, and not rates of growth.", "celsius": [150, 250, 350], "pressures_Pa": {"precursor": 10, "inhibitor": 100}}, "surfaces": {"O-covered W": {"is": "W(110), with half a layer of O in threefold hollows (2×1)", "work_function_eV": {"r²SCAN+rVV10": 5.13}}, "SiO₂": {"is": "amorphous SiO₂ with 4.1 OH per nm²", "note": "This is one patch of 1.5 nm² of one glass, whose sites differ from each other and from other patches'. It has strained small rings, and hollows about 5 Å deep.", "its_form_here": "These are the values of another form of the surface, 0.02 eV below the prepared one in r²SCAN+rVV10, to which it relaxed once a molecule was taken off.", "slab's_band_edges_from_the_vacuum_eV": {"r²SCAN+rVV10": {"highest_filled": -7.92, "lowest_empty": -1.73}, "HSE06-D3(BJ)": {"highest_filled": -8.86, "lowest_empty": -1.55}}}}, "precursor_on_the_clean_surfaces": {"O-covered W": {"cell": "1.13 nm², 72 atoms before the gas, 3×3 k-points and 540 eV", "doubts": ["Some of these results are doubtful; see the notes after them."], "whole_molecule": {"held_by": "3 bonds between its C and the face's W, 3 bonds between its O and the face's W and 1 bond between its Ru and the face's W", "shortest_distances_Å": {"its C to the face's W": 2.18, "its O to the face's W": 2.1, "its Ru to the face's W": 3.07}, "its_most_stretched_bond": "C–O, by 21%", "bader_charge_of_the_bound_molecule_e": -1.36, "binding_energy_eV": {"r²SCAN+rVV10": -1.16, "rev-vdW-DF2": -0.77, "optB88-vdW": -0.75, "spread": "0.41 eV (35%)"}, "vibrations": "calculated", "desorption": {"log10_prefactor_per_second_at_250_C": 19.5, "log10_rate_constant_per_second": {"r²SCAN+rVV10": [6.1, 8.7, 10.4], "rev-vdW-DF2": [10.8, 12.5, "at once"], "optB88-vdW": [11.0, 12.6, "at once"], "spread": [4.9, 3.9, null]}}}, "fastest_reaction_by_r²SCAN+rVV10_at_250_C": {"equation": "Ru(tmm)(CO)₃ → Ru(CO)₃* + tmm*", "doubts": ["Some of these results are doubtful; see the notes after them."], "sort": "scission of its Ru–tmm bond", "lengths_at_its_top_Å": {"Ru–C, parting": 2.18}, "bader_charge_of_the_gas's_atoms_at_its_end_e": -0.6, "reaction_energy_eV": {"r²SCAN+rVV10": -2.47, "rev-vdW-DF2": -1.96, "optB88-vdW": -1.99, "spread": "0.51 eV (21%)"}, "vibrations": "calculated", "log10_prefactor_per_second_at_250_C": 14.7, "notes_on_the_results": {"doubts": ["One of its bonds parts where no saddle was located, so its saddle is that of another stage.", "Its saddle is very loose, or another motion's.", "Its reaction energy is that of a lower form of the product, to which no way was calculated."]}}, "other_reactions": [{"equation": "Ru(tmm)(CO)₃ → Ru(tmm)(CO)₂* + CO*", "doubts": ["Some of these results are doubtful; see the notes after them."], "r²SCAN+rVV10": {"reaction_energy_eV": -1.45}, "notes_on_the_results": {"doubts": ["At 250 °C its product mostly falls back.", "Another proposed path, which might be lower, came to nothing in DFT.", "Its saddle is very loose, or another motion's."]}}, {"equation": "Ru(tmm)(CO)₃ → C₇H₅O₃Ru* + H*, by C–H scission, on the face's metal atoms", "doubts": ["Some of these results are doubtful; see the notes after them."], "r²SCAN+rVV10": {"reaction_energy_eV": -1.25}, "notes_on_the_results": {"doubts": ["Its saddle is very loose, or another motion's."]}}], "notes_on_the_results": {"doubts": ["The bound molecule has a bond far longer than in the gas (C–O, by 21%), so it's only loosely called whole.", "The lowest pose, at -1.60 eV in r²SCAN+rVV10, has one of the molecule's own bonds open. It isn't taken as the bound molecule, as a reaction's path opens such a bond on its way. That can be easy, and a molecule that settles in that pose is held more firmly, and may face higher barriers, than is given."]}}, "SiO₂": {"cell": "1.45 nm², 101 atoms before the gas, 1×1 k-points and 540 eV", "whole_molecule": {"held_by": "1 hydrogen bond between its O and the face's H", "shortest_distances_Å": {"its O to the face's H": 2.04}, "bader_charge_of_the_bound_molecule_e": 0.04, "binding_energy_eV": {"r²SCAN+rVV10": -0.86, "rev-vdW-DF2": -0.73, "optB88-vdW": -1.06, "HSE06-D3(BJ)": -0.93, "ωB97M-V": -0.89, "spread": "0.33 eV (38%)"}, "vibrations": "calculated", "desorption": {"log10_prefactor_per_second_at_250_C": 17.6, "log10_rate_constant_per_second": {"r²SCAN+rVV10": [8.8, 10.5, 11.6], "rev-vdW-DF2": [10.3, 11.7, 12.7], "optB88-vdW": [6.3, 8.5, 9.9], "HSE06-D3(BJ)": [7.9, 9.8, 11.0], "ωB97M-V": [8.4, 10.2, 11.4], "spread": [4.0, 3.2, 2.8]}}}, "fastest_reaction_by_r²SCAN+rVV10_at_250_C": {"equation": "O–H* + Ru(tmm)(CO)₃ → O–Ru(CO)₃(tmm·H)*", "doubts": ["Some of these results are doubtful; see the notes after them."], "sort": "addition of the face's O–H to its tmm ligand and its Ru", "lengths_at_its_top_Å": {"O–H, parting": 1.51, "H–C, forming": 1.3, "Ru–O, forming": 3.41}, "bader_charge_of_the_gas's_atoms_at_its_end_e": 0.73, "reaction_energy_eV": {"r²SCAN+rVV10": -1.23, "rev-vdW-DF2": -1.05, "optB88-vdW": -1.39, "HSE06-D3(BJ)": -1.19, "ωB97M-V": -1.33, "spread": "0.34 eV (28%)"}, "vibrations": "calculated", "log10_prefactor_per_second_at_250_C": 12.0, "notes_on_the_results": {"doubts": ["By r²SCAN+rVV10 at 250 °C its product mostly falls back, so its rate rests on the assumed further step, and would be higher if that is quicker.", "Its reaction energy is that of a lower form of the product, to which no way was calculated."]}}, "other_reactions": [{"equation": "Ru(tmm)(CO)₃ → Ru(tmm)(CO)₂* + CO", "doubts": ["Some of these results are doubtful; see the notes after them."], "r²SCAN+rVV10": {"reaction_energy_with_the_by_product_in_the_gas_eV": 0.93}, "notes_on_the_results": {"doubts": ["Its saddle is very loose, or another motion's."]}}]}}, "inhibitor_on_the_clean_surfaces": {"O-covered W": {"cell": "1.13 nm², 72 atoms before the gas, 3×3 k-points and 540 eV", "whole_molecule": {"held_by": "1 bond between its S and the face's W", "shortest_distances_Å": {"its S to the face's W": 2.59}, "bader_charge_of_the_bound_molecule_e": 0.12, "binding_energy_eV": {"r²SCAN+rVV10": -1.39, "rev-vdW-DF2": -1.23, "optB88-vdW": -1.33, "spread": "0.16 eV (12%)"}, "vibrations": "calculated", "desorption": {"log10_prefactor_per_second_at_250_C": 17.8, "log10_rate_constant_per_second": {"r²SCAN+rVV10": [2.4, 5.3, 7.3], "rev-vdW-DF2": [4.3, 6.9, 8.6], "optB88-vdW": [3.1, 5.9, 7.8], "spread": [1.9, 1.6, 1.3]}}}, "fastest_reaction_by_r²SCAN+rVV10_at_250_C": {"equation": "BuSH → SBu* + H*, by S–H scission, on the face's metal atoms", "doubts": ["Some of these results are doubtful; see the notes after them."], "sort": "scission of its S–H bond on the face's metal atoms", "lengths_at_its_top_Å": {"S–H, parting": 1.48}, "bader_charge_of_the_gas's_atoms_at_its_end_e": -0.8, "vibrations": "calculated", "log10_prefactor_per_second_at_250_C": 12.8, "notes_on_the_results": {"doubts": ["Its reaction energy is that of a lower form of the product, to which no way was calculated."]}}, "other_reactions": [{"equation": "BuSH → SBu* + H*, by S–H scission, with the H going to the face's O"}]}, "SiO₂": {"cell": "1.45 nm², 101 atoms before the gas, 1×1 k-points and 540 eV", "whole_molecule": {"held_by": "2 hydrogen bonds between its S and the face's H", "shortest_distances_Å": {"its S to the face's H": 2.17}, "bader_charge_of_the_bound_molecule_e": 0.09, "binding_energy_eV": {"r²SCAN+rVV10": -0.94, "rev-vdW-DF2": -0.9, "optB88-vdW": -1.14, "HSE06-D3(BJ)": -1.03, "ωB97M-V": -0.94, "spread": "0.24 eV (26%)"}, "vibrations": "calculated", "desorption": {"log10_prefactor_per_second_at_250_C": 17.4, "log10_rate_constant_per_second": {"r²SCAN+rVV10": [7.6, 9.5, 10.8], "rev-vdW-DF2": [8.1, 9.9, 11.1], "optB88-vdW": [5.2, 7.5, 9.1], "HSE06-D3(BJ)": [6.5, 8.6, 10.0], "ωB97M-V": [7.6, 9.5, 10.8], "spread": [2.9, 2.4, 2.0]}}}, "fastest_reaction_by_r²SCAN+rVV10_at_250_C": {"equation": "OH* + BuSH → SBu* + H₂O", "sort": "condensation of its S–H with the face's O–H group", "lengths_at_its_top_Å": {"S–H, parting": 1.68, "Si–O, parting": 1.74, "H–O, forming": 1.16, "Si–S, forming": 2.47}, "desorption_barrier_of_the_by_product_eV": {"r²SCAN+rVV10": 0.2, "rev-vdW-DF2": 0.06, "optB88-vdW": 0.13, "HSE06-D3(BJ)": 0.06, "ωB97M-V": 0.17, "spread": "0.14 eV (70%)"}, "vibrations": "calculated", "log10_prefactor_per_second_at_250_C": 11.9}, "other_reactions": [{"equation": "BuSH → SBu* + H*, by S–H scission, opening one of the face's Si–O bonds", "notes_on_the_results": {"doubts": ["At 250 °C its product mostly falls back.", "A path with a saddle 0.12 eV lower was passed over, for its poorer product or its other stages."]}}]}}, "inhibitor_layers": {"O-covered W": {"form": "a layer of C₄H₉S from BuSH, held by S–W bonds (BuSH → C₄H₉S* + ½ H₂)", "molecules_in_the_cell": 9, "molecules_per_nm2": 5.3, "height_Å": 6.5, "bonds_to_the_face": {"S–W": {"for_each_molecule": 2.7, "mean_Å": 2.54}}, "share_of_the_face_hidden_from_above": 0.99, "widest_opening_from_above_Å": 0.4, "widest_opening_with_one_missing_Å": 2.2, "energy_of_adding_the_first_eV": {"r²SCAN+rVV10": -2.25, "rev-vdW-DF2": -2.02, "optB88-vdW": -2.05, "spread": "0.23 eV (10%)"}, "loss_by_heat": {"doubts": ["Some of these results are doubtful; see the notes after them."], "vibrations": "calculated and estimated", "log10_rate_of_crossing_its_top_per_molecule_per_second": {"r²SCAN+rVV10": [3.5, 5.4, 6.8], "rev-vdW-DF2": [2.0, 4.3, 5.8], "optB88-vdW": [2.5, 4.6, 6.1], "spread": [1.5, 1.1, 1.0]}, "notes_on_the_results": {"doubts": ["By r²SCAN+rVV10 at 250 °C its product mostly falls back, so its rate of crossing is an upper limit on its decomposing by this path.", "Its product is only a shoulder just past the saddle, and no settled form of it was found.", "In C₄H₉S* → C₄H₉* + S* nothing was followed to the gas. Its products lie where the path ended, which may be far above their lowest places. So the molecule may decompose nearly as fast as it crosses that top.", "The layer is crowded, in that its weakest molecule gains 1.0 eV less than a lone one in r²SCAN+rVV10. Any one molecule's loss can relieve that, so a fast loss may only thin the layer."]}}}, "SiO₂": {"form": "a layer of C₄H₉S from BuSH, held by S–Si bonds, in place of some of the face's OH (BuSH + OH* → C₄H₉S* + H₂O)", "molecules_in_the_cell": 5, "molecules_per_nm2": 3.4, "height_Å": 3.5, "bonds_to_the_face": {"S–Si": {"for_each_molecule": 1.0, "mean_Å": 2.11}}, "share_of_the_face_hidden_from_above": 0.94, "widest_opening_from_above_Å": 1.6, "widest_opening_with_one_missing_Å": 2.4, "face's_protons_left_in_the_cell": {"O–H": 1}, "energy_of_adding_the_first_eV": {"r²SCAN+rVV10": 0.24, "rev-vdW-DF2": 0.19, "optB88-vdW": 0.06, "HSE06-D3(BJ)": 0.06, "ωB97M-V": 0.2, "spread": "0.18 eV (75%)"}, "notes_on_the_results": {"doubts": ["By r²SCAN+rVV10 this form wouldn't be taken up in 100 s at 100 Pa and then stay for a second, between 100 and 300 °C, so the layer may not form.", "At 200 °C, with the inhibitor at 100 Pa and what it gives off at 0.1 Pa, this layer's free energy is about 1.7 eV a cell above that of the clean face, by r²SCAN+rVV10 and a lone molecule's thermal terms. So it would fill only with more of the inhibitor, or less of that gas."]}}}, "precursor_on_a_full_layer": {"O-covered W": {"note": "These take the layer as given, though r²SCAN+rVV10 doesn't show it to stay at 150 or 250 or 350 °C.", "cell": "1.70 nm², with 234 atoms in the slab and its layer, 2×2 k-points and a cutoff of 540 eV", "not_searched": ["The clean face's reaction Ru(tmm)(CO)₃ → Ru(CO)₃* + tmm* wasn't searched here.", "The clean face's reaction Ru(tmm)(CO)₃ → C₇H₅O₃Ru* + H*, by C–H scission, on the face's metal atoms wasn't searched here."], "whole_molecule": {"held_by": "no bond or hydrogen bond, going by distances", "shortest_distances_Å": {"its O to an inhibitor's H": 2.71}, "height_of_its_Ru_above_the_undisturbed_layer's_highest_heavy_atom_Å": 2.9, "bader_charge_of_the_bound_molecule_e": -0.01, "binding_energy_eV": {"r²SCAN+rVV10": -0.4, "rev-vdW-DF2": -0.3, "optB88-vdW": -0.5, "spread": "0.20 eV (50%)"}, "vibrations": "estimated", "desorption": {"log10_rate_constant_per_second": {"r²SCAN+rVV10": ["at once", "at once", "at once"], "rev-vdW-DF2": ["at once", "at once", "at once"], "optB88-vdW": [12.9, "at once", "at once"]}}}}, "SiO₂": "It wasn't calculated, since this layer isn't shown to stay at any of these temperatures, by any of the methods."}, "precursor_on_a_layer_with_one_molecule_missing": {"O-covered W": {"note": "These take the layer as given, though r²SCAN+rVV10 doesn't show it to stay at 150 or 250 or 350 °C.", "cell": "1.70 nm², with 220 atoms in the slab and its layer, 2×2 k-points and a cutoff of 540 eV", "not_searched": ["The clean face's reaction Ru(tmm)(CO)₃ → Ru(CO)₃* + tmm* wasn't searched here.", "The clean face's reaction Ru(tmm)(CO)₃ → C₇H₅O₃Ru* + H*, by C–H scission, on the face's metal atoms wasn't searched here.", "The products of scission of its Ru–CO bond didn't keep their bonds as DFT relaxed them."], "whole_molecule": {"held_by": "no bond or hydrogen bond, going by distances", "shortest_distances_Å": {"its H to an inhibitor's H": 2.23}, "height_of_its_Ru_above_the_undisturbed_layer's_highest_heavy_atom_Å": 1.0, "bader_charge_of_the_bound_molecule_e": -0.01, "binding_energy_eV": {"r²SCAN+rVV10": -0.55, "rev-vdW-DF2": -0.44, "optB88-vdW": -0.69, "spread": "0.25 eV (45%)"}, "vibrations": "estimated", "desorption": {"log10_rate_constant_per_second": {"r²SCAN+rVV10": [12.4, "at once", "at once"], "rev-vdW-DF2": ["at once", "at once", "at once"], "optB88-vdW": [10.7, 12.0, 12.9]}}}, "notes_on_the_results": {"doubts": ["The search met a form of the layer that lies 0.23 eV below the one that it was given, and its energies count from that."]}}, "SiO₂": "It wasn't calculated, since this layer isn't shown to stay at any of these temperatures, by any of the methods."}, "comparison": {"about": "These are calculated steps on ideal slabs, and no forecast of whether or where a film grows, even where the methods agree. A rule that we built on such steps called 22 of 50 published cases of selective deposition rightly (44%), where always saying “no selectivity” gets 25. What follows comes from the same states as the rates above. The precursor's uptake is how often an empty site gains it for at least a second. Where the bound molecule stays that long, every collision is assumed to count, less any that a calculated saddle before that state turns back. Otherwise it's the collisions times the chance of its likeliest reaction that leaves its central atom there. It has a range where a product can fall back or carry that atom off, or where the whole molecule, if it ignored its neighbours, would fill most sites but leaves within a second, as the further step that uses that state up takes a second or no time. Where r²SCAN+rVV10 has a by-product leave within that second, its calculated exit is the further step, and gives no range. By our own criterion the inhibitor stays where a lone molecule takes the layer's form within 100 s at 100 Pa, and then can't return to the gas within a second. A form that loses an H to a metal, or an acidic one to a bare metallic nitride's N or a metal's adsorbed O (whose hop to the metal is assumed), stays instead unless it's over 0.2 eV uphill in free energy, with that H adsorbed or gone as H₂ at 0.1 Pa, and always where we lack the H's energy. The layer is then taken to be complete, unless heat removes one of its molecules, or takes one over the top of a scission on a metal (other than a β hydrogen's), within a second, which may only thin it, and the precursor then has no rate. Nor has it where a form that wouldn't last crosses such a top, or loses one of two fragments other than H, sooner than it returns to the gas. Otherwise, where no form stays the surface is taken to be clean, though a few molecules may still break there, and where only another form does, whose layer wasn't calculated, the precursor has no rate. A layer is full by our own cut-off on what a further molecule gains, and a missing molecule's site is as it was before the inhibitor came. Further bonds, cross-links and reactions of a molecule's leftover ligands are left out, and only a few sorts of loss were searched. A form that has given off a by-product is assumed not to return, though on a hydroxylated oxide it might, by taking a neighbouring OH's proton.", "the_inhibitor's_fate": {"O-covered W": {"r²SCAN+rVV10": ["thins or decomposes", "thins or decomposes", "thins or decomposes"], "rev-vdW-DF2": ["may decompose", "thins or decomposes", "thins or decomposes"], "optB88-vdW": ["may decompose", "thins or decomposes", "thins or decomposes"]}, "SiO₂": {"r²SCAN+rVV10": ["reacts too slowly to stay", "reacts too slowly to stay", "reacts too slowly to stay"], "rev-vdW-DF2": ["reacts too slowly to stay", "reacts too slowly to stay", "reacts too slowly to stay"], "optB88-vdW": ["reacts too slowly to stay", "reacts too slowly to stay", "reacts too slowly to stay"], "HSE06-D3(BJ)": ["reacts too slowly to stay", "reacts too slowly to stay", "reacts too slowly to stay"], "ωB97M-V": ["reacts too slowly to stay", "reacts too slowly to stay", "reacts too slowly to stay"]}}, "log10_of_the_precursor's_uptake_on_O-covered W_over_that_on_SiO₂": {"without the inhibitor": {"r²SCAN+rVV10": ["4.8 to 7.6", "2.6 to 8.0", "1.7 to 9.4"], "rev-vdW-DF2": ["0.6 to 7.8", "0.5 to 7.9", "0.5 to 8.5"], "optB88-vdW": ["-2.0 to 4.0", "-1.5 to 4.9", "-1.1 to 6.0"], "spread": [6.8, 4.1, 3.4]}}, "at_250_C": {"without the inhibitor": "By r²SCAN+rVV10, on O-covered W the precursor is taken up by reacting (Ru(tmm)(CO)₃ → Ru(CO)₃* + tmm*), at about 10^-1 s⁻¹, or at about 10^4 s⁻¹ if the product of another path (Ru(tmm)(CO)₃ → Ru(tmm)(CO)₂* + CO*), which can fall back, is used up at once. On O-covered W part of that reaction's way has no calculated top, so the rate may be too high. On O-covered W that reaction may have an easier way than the one that is given, so the rate may be too low. On SiO₂ the precursor is taken up by reacting (O–H* + Ru(tmm)(CO)₃ → O–Ru(CO)₃(tmm·H)*), at about 10^-4 s⁻¹. Its calculated uptake is at least tenfold faster on O-covered W by r²SCAN+rVV10, but left undecided between the two by rev-vdW-DF2 and optB88-vdW."}}, "run_times": {"about": "Measured hours of all the calculations that this pair draws on, most of which other records share. A card is a GPU.", "programs": ["dft", "dft", "PET-MAD-S 1.6.0", "dft-python", "simple-dftd3 1.7"], "r²SCAN+rVV10": {"core_hours": 2674.43}, "rev-vdW-DF2": {"core_hours": 305.2}, "optB88-vdW": {"core_hours": 251.27}, "HSE06-D3(BJ)": {"core_hours": 1.42, "card_hours": 0.14}, "ωB97M-V": {"core_hours": 5.22, "card_hours": 0.27}, "searches, and other runs": {"core_hours": 802.96, "card_hours": 0.29}}}